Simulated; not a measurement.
{"material": "amorphous SiO₂/largely crystalline HfO₂ with an oxide layer of 50% Al and 50% Ge", "family": "dipole layers between amorphous silica and largely crystalline hafnia", "design": {"dopant": "Ge", "codopant": "Al", "share": 50}, "added_cations_1e14_per_cm2": {"Al": 3.63, "Ge": 3.63}, "method": "Learned potentials made this structure. NEP89 quenched the two films, and PET-MAD relaxed them, and then, with every mass set to 25 u, melted the middle of the stack at 5000 K, held it at 3200 K for 4.5 ps, cooled it to 1400 K in 9 ps and then to 100 K, and relaxed it. r²SCAN at 500 eV (PAW, Γ point, dipole correction) then relaxed it for up to 12 steps, towards 0.12 eV/Å. Atoms tagged 0 stayed where the potentials put them, and those tagged 2 moved as one body. The undoped stacks' and crystalline oxides' values were calculated beforehand in the DFT code, with the same PAW files. A threshold shift is the vacuum step of a blank, which is the same stack with a layer of HfO₂, less this stack's.", "check_against_measurements": "This method missed its check: for six elements, differences between mean shifts were 0.32 V off, where 0.25 was allowed and predicting no change gives 0.44. That supports a large change's direction, and not its size. The other quantities are unchecked. Measured with Al alone, in other stacks: +40 mV for each 10¹⁴/cm² (Suarez-Segovia et al., IEEE Electron Device Letters), and +0.12 V for 0.56 nm of its oxide (Zheng et al., IEEE Transactions on Electron Devices, 2022). No measured shift was compared for Ge.", "limits": "There is no silicon channel, gate metal or fixed charge, and the layer was put at the interface by hand. The potentials have no explicit long-range electrostatics. PET-MAD's energies favour large dipoles more than r²SCAN's do, so it probably exaggerates differences between layers. The slab's free faces can set its gap. The melt's height is fixed by an assumed volume for each oxide, which the added thickness mostly repeats.", "note": "This is one small glass. Its step scatters from glass to glass by 0.6 to 1.2 V, depending on the layer, so only the mean of many is a prediction. A state's shares are as the DFT code divides it among the atoms, and another division would give other shares.", "zero_of_the_shifts": "The blank only adds HfO₂ to HfO₂, which should shift nothing, yet its vacuum step lies 0.26 ± 0.05 V from that of the stack with no layer, for an unknown cause. So the zero of these shifts is unsure by about that much, and those from the blank were mostly more negative than the measured ones.", "threshold_shift_of_all_cells_V": {"mean": 0.237, "standard_error": 0.084, "cells": 124, "mean_from_the_stack_with_no_layer": 0.502}, "r2SCAN": {"vacuum_step_hafnia_less_silica_eV": -1.454, "slab_gap_eV": 4.275, "highest_filled_state_shares": {"O": 0.95, "Si": 0.0, "Hf": 0.05, "Al": 0.0, "Ge": 0.0}, "lowest_empty_state_shares": {"O": 0.57, "Si": 0.02, "Hf": 0.17, "Al": 0.03, "Ge": 0.2}, "threshold_shift_V": 0.658, "largest_force_left_eV_per_angstrom": 0.099, "dopants": {"Al": {"effective_coordination_number": 4.15, "oxygen_bond_angstrom": 1.795, "share_of_its_oxygens_on_Si": 0.38, "share_of_its_oxygens_on_Hf": 0.69}, "Ge": {"effective_coordination_number": 4.04, "oxygen_bond_angstrom": 1.774, "share_of_its_oxygens_on_Si": 0.13, "share_of_its_oxygens_on_Hf": 0.67}}, "Si_O_Si_bridges": 42, "oxygens_on_one_Si": 12, "O_O_bonds": 0}, "structure_from_the_learned_potentials": {"cell_angstrom": [10.5, 10.5, 29.0], "elements": "O Si O O Si O O O Si O O O Si Si O O Si O O Si Si Si O O O O O O O Si Si O O Si O Si Si O Si O O O O O O O Si O O Si O Si O Si O Si O O O Si O O O Si O O Si Si O O O O O O Hf O O Hf O Hf O Hf O O Hf O O O O O O Hf O O Hf Hf O O Hf O Hf O O O O O O Hf Hf Hf O Hf O Hf Hf O Hf O O O O Hf O O O Hf Hf O O Hf O O O Hf O O Hf O O O Hf O O O Al O O O O O O O Ge O Al Al O Ge Al O Ge O O Ge O O", "tags": "1110100111100111100000000110110111001101000010001111101001101001000010112221222212112121221121211111221121111122211211221122122112221211122212211111111111111111111111", "positions_angstrom": [[1.129, 5.934, 12.894], [0.615, 8.782, 10.878], [5.978, 6.164, 9.285], [5.727, 4.44, 7.457], [4.179, 8.443, 11.726], [9.86, 3.636, 6.057], [4.069, 10.345, 7.796], [7.513, 8.039, 10.662], [3.611, 1.425, 18.936], [6.834, 3.739, 9.742], [5.579, 8.262, 12.457], [3.89, 1.062, 5.453], [5.192, 7.603, 6.241], [7.216, 2.146, 9.629], [1.119, 4.84, 10.366], [3.203, 5.808, 9.289], [1.614, 6.09, 9.416], [2.062, 2.992, 5.806], [9.553, 6.292, 6.215], [6.739, 4.906, 8.614], [4.602, 10.347, 6.25], [10.162, 10.208, 6.683], [0.714, 2.523, 7.993], [4.682, 3.587, 5.369], [3.867, 2.398, 7.712], [5.587, 10.036, 17.995], [1.844, 1.162, 12.453], [0.279, 1.008, 5.886], [8.66, 2.045, 8.87], [8.491, 8.648, 9.529], [3.622, 2.554, 6.092], [1.144, 7.402, 10.231], [3.834, 10.011, 11.877], [7.044, 7.705, 12.179], [6.201, 0.14, 6.418], [4.479, 6.776, 9.085], [1.638, 7.461, 13.201], [0.138, 1.758, 10.546], [4.22, 1.172, 8.738], [3.317, 1.299, 10.062], [7.399, 4.626, 5.481], [4.439, 8.884, 5.543], [8.222, 4.952, 7.928], [5.248, 6.187, 5.446], [5.838, 1.395, 9.11], [1.017, 6.368, 7.922], [5.783, 4.693, 5.864], [9.318, 7.638, 8.551], [1.83, 3.853, 15.124], [0.428, 4.934, 11.826], [1.671, 9.905, 10.445], [2.645, 0.415, 11.263], [0.88, 0.055, 15.765], [8.778, 4.847, 6.381], [9.654, 9.303, 10.455], [7.301, 9.563, 6.92], [8.658, 9.953, 6.142], [0.272, 3.573, 12.767], [3.09, 7.552, 12.511], [10.303, 7.266, 7.306], [7.5, 1.54, 11.12], [10.142, 0.188, 8.237], [4.367, 7.405, 7.611], [8.277, 5.22, 12.676], [7.586, 9.566, 8.523], [0.325, 8.695, 6.652], [10.347, 1.604, 9.004], [0.586, 2.57, 6.378], [9.389, 5.373, 11.51], [6.732, 8.081, 6.518], [8.806, 7.896, 18.002], [4.312, 7.966, 10.183], [8.834, 9.432, 21.617], [5.335, 6.709, 21.816], [1.836, 8.183, 23.202], [6.98, 5.298, 20.005], [3.577, 1.787, 23.626], [0.082, 0.347, 22.096], [5.328, 4.18, 21.619], [0.082, 5.596, 22.102], [3.963, 1.71, 15.428], [5.337, 8.182, 23.206], [6.143, 4.781, 17.672], [5.26, 7.234, 18.292], [7.083, 0.345, 22.103], [3.311, 2.718, 19.878], [7.081, 1.785, 23.631], [8.451, 3.902, 15.941], [0.085, 9.478, 23.569], [1.833, 6.708, 21.814], [2.492, 0.891, 17.88], [8.927, 3.916, 19.57], [1.831, 1.459, 21.81], [6.222, 1.504, 13.538], [8.829, 2.932, 23.207], [1.61, 9.324, 19.388], [0.051, 5.352, 20.045], [7.107, 8.107, 19.802], [6.861, 1.034, 18.14], [5.013, 2.075, 18.343], [1.829, 2.931, 23.203], [7.088, 9.478, 23.579], [1.832, 5.8, 18.406], [10.42, 2.261, 15.721], [3.584, 7.039, 23.626], [3.659, 0.103, 19.93], [3.881, 5.267, 19.728], [5.434, 3.922, 19.45], [9.368, 0.5, 15.735], [10.451, 6.67, 18.366], [0.081, 1.784, 23.627], [3.583, 5.596, 22.101], [8.834, 6.709, 21.815], [5.21, 8.897, 19.51], [1.716, 4.013, 19.496], [8.832, 1.462, 21.813], [2.068, 1.899, 16.1], [3.244, 8.071, 19.373], [3.587, 9.481, 23.577], [0.086, 7.036, 23.63], [0.064, 0.057, 19.936], [8.868, 9.349, 19.489], [5.34, 9.429, 21.621], [5.333, 1.458, 21.817], [9.498, 8.802, 15.471], [8.836, 8.182, 23.203], [7.082, 5.594, 22.104], [0.084, 2.927, 19.246], [1.624, 7.776, 14.759], [3.582, 0.345, 22.1], [7.072, 4.227, 23.58], [1.839, 9.43, 21.616], [8.767, 0.215, 17.624], [5.329, 2.933, 23.205], [7.284, 0.163, 19.956], [0.107, 8.036, 19.864], [7.182, 6.647, 18.365], [8.823, 4.181, 21.622], [7.086, 7.035, 23.631], [1.829, 4.18, 21.62], [10.196, 4.182, 14.988], [0.074, 4.227, 23.576], [3.578, 4.23, 23.577], [6.978, 6.063, 12.301], [0.786, 8.777, 15.872], [0.625, 8.525, 12.48], [9.024, 5.803, 14.063], [7.957, 3.686, 13.039], [1.075, 8.41, 17.566], [2.242, 3.456, 17.499], [0.39, 5.58, 16.316], [6.989, 1.382, 16.078], [5.648, 2.092, 15.104], [3.534, 5.994, 16.645], [8.464, 7.422, 14.852], [3.587, 6.54, 18.4], [7.291, 2.78, 19.22], [7.705, 1.966, 12.76], [0.245, 1.838, 12.272], [7.334, 6.52, 16.028], [2.139, 5.005, 16.506], [8.855, 5.353, 18.193], [9.271, 1.273, 13.333], [6.936, 4.738, 16.078], [7.94, 8.214, 13.402], [5.761, 3.867, 15.11]]}, "structure_after_r2SCAN": {"cell_angstrom": [10.5, 10.5, 29.0], "elements": "O Si O O Si O O O Si O O O Si Si O O Si O O Si Si Si O O O O O O O Si Si O O Si O Si Si O Si O O O O O O O Si O O Si O Si O Si O Si O O O Si O O O Si O O Si Si O O O O O O Hf O O Hf O Hf O Hf O O Hf O O O O O O Hf O O Hf Hf O O Hf O Hf O O O O O O Hf Hf Hf O Hf O Hf Hf O Hf O O O O Hf O O O Hf Hf O O Hf O O O Hf O O Hf O O O Hf O O O Al O O O O O O O Ge O Al Al O Ge Al O Ge O O Ge O O", "tags": "1110100111100111100000000110110111001101000010001111101001101001000010112221222212112121221121211111221121111122211211221122122112221211122212211111111111111111111111", "positions_angstrom": [[1.236, 5.824, 12.803], [0.648, 8.735, 10.881], [5.971, 6.148, 9.296], [5.727, 4.44, 7.457], [4.29, 8.396, 11.69], [9.86, 3.636, 6.057], [4.069, 10.345, 7.796], [7.554, 7.989, 10.644], [4.07, 1.244, 18.698], [6.851, 3.72, 9.729], [5.666, 8.172, 12.458], [3.89, 1.062, 5.453], [5.192, 7.603, 6.241], [7.237, 2.132, 9.573], [1.18, 4.755, 10.266], [3.22, 5.81, 9.297], [1.63, 6.062, 9.386], [2.062, 2.992, 5.806], [9.553, 6.292, 6.215], [6.739, 4.906, 8.614], [4.602, 10.347, 6.25], [10.162, 10.208, 6.683], [0.714, 2.523, 7.993], [4.682, 3.587, 5.369], [3.867, 2.398, 7.712], [6.086, 9.824, 17.752], [1.946, 1.103, 12.469], [0.279, 1.008, 5.886], [8.69, 2.076, 8.82], [8.508, 8.648, 9.526], [3.622, 2.554, 6.092], [1.143, 7.344, 10.233], [3.909, 9.947, 11.899], [7.134, 7.626, 12.167], [6.201, 0.14, 6.418], [4.479, 6.776, 9.085], [1.779, 7.344, 13.095], [0.183, 1.719, 10.534], [4.22, 1.172, 8.738], [3.351, 1.262, 10.082], [7.399, 4.626, 5.481], [4.439, 8.884, 5.543], [8.222, 4.952, 7.928], [5.248, 6.187, 5.446], [5.844, 1.398, 9.08], [1.017, 6.368, 7.922], [5.783, 4.693, 5.864], [9.318, 7.638, 8.551], [2.223, 3.693, 14.908], [0.508, 4.855, 11.723], [1.721, 9.851, 10.472], [2.725, 0.344, 11.273], [1.211, -0.063, 15.553], [8.778, 4.847, 6.381], [9.688, 9.273, 10.468], [7.301, 9.563, 6.92], [8.658, 9.953, 6.142], [0.392, 3.505, 12.681], [3.193, 7.422, 12.349], [10.303, 7.266, 7.306], [7.59, 1.424, 11.003], [10.142, 0.188, 8.237], [4.367, 7.405, 7.611], [8.404, 5.122, 12.597], [7.586, 9.566, 8.523], [0.325, 8.695, 6.652], [10.347, 1.604, 9.004], [0.586, 2.57, 6.378], [9.48, 5.298, 11.401], [6.732, 8.081, 6.518], [9.294, 7.713, 17.791], [4.39, 8.012, 10.127], [9.348, 9.225, 21.392], [5.848, 6.502, 21.591], [2.349, 7.976, 22.976], [7.489, 5.086, 19.8], [4.09, 1.581, 23.4], [0.595, 0.14, 21.87], [5.841, 3.973, 21.394], [0.595, 5.389, 21.877], [4.313, 1.526, 15.296], [5.85, 7.976, 22.981], [6.579, 4.588, 17.516], [5.749, 7.042, 18.103], [7.596, 0.138, 21.878], [3.792, 2.535, 19.649], [7.594, 1.578, 23.406], [8.811, 3.754, 15.735], [0.598, 9.272, 23.344], [2.346, 6.502, 21.589], [2.908, 0.722, 17.684], [9.412, 3.721, 19.345], [2.345, 1.252, 21.584], [6.402, 1.334, 13.394], [9.342, 2.725, 22.981], [2.107, 9.156, 19.156], [0.543, 5.15, 19.823], [7.609, 7.912, 19.605], [7.327, 0.843, 17.936], [5.476, 1.877, 18.097], [2.342, 2.724, 22.978], [7.601, 9.272, 23.354], [2.333, 5.645, 18.206], [10.784, 2.158, 15.503], [4.098, 6.832, 23.4], [4.17, -0.071, 19.694], [4.376, 5.084, 19.523], [5.909, 3.703, 19.256], [9.694, 0.411, 15.5], [10.941, 6.486, 18.162], [0.594, 1.577, 23.402], [4.096, 5.389, 21.875], [9.347, 6.503, 21.59], [5.714, 8.714, 19.283], [2.199, 3.838, 19.271], [9.345, 1.255, 21.588], [2.418, 1.732, 15.899], [3.733, 7.902, 19.129], [4.1, 9.274, 23.352], [0.599, 6.83, 23.405], [0.554, -0.126, 19.71], [9.366, 9.168, 19.264], [5.853, 9.223, 21.395], [5.846, 1.251, 21.592], [9.811, 8.697, 15.278], [9.349, 7.976, 22.978], [7.595, 5.388, 21.879], [0.572, 2.742, 19.015], [1.902, 7.613, 14.649], [4.095, 0.138, 21.874], [7.586, 4.02, 23.355], [2.352, 9.223, 21.391], [9.205, 0.067, 17.406], [5.842, 2.726, 22.98], [7.754, -0.044, 19.736], [0.61, 7.853, 19.656], [7.665, 6.454, 18.189], [9.336, 3.975, 21.397], [7.6, 6.828, 23.406], [2.342, 3.973, 21.395], [10.569, 4.093, 14.837], [0.588, 4.02, 23.351], [4.091, 4.023, 23.352], [7.099, 5.985, 12.294], [1.085, 8.676, 15.711], [0.722, 8.437, 12.478], [9.241, 5.689, 13.936], [8.072, 3.577, 12.866], [1.502, 8.286, 17.361], [2.684, 3.295, 17.28], [0.849, 5.437, 16.155], [7.4, 1.229, 15.864], [5.979, 1.928, 14.988], [4.024, 5.8, 16.431], [8.735, 7.324, 14.726], [4.081, 6.353, 18.19], [7.765, 2.582, 19.013], [7.859, 1.856, 12.63], [0.364, 1.767, 12.238], [7.672, 6.37, 15.899], [2.609, 4.838, 16.276], [9.344, 5.168, 17.982], [9.418, 1.171, 13.249], [7.296, 4.581, 15.902], [8.073, 8.136, 13.354], [6.09, 3.7, 14.983]]}, "run_times": ["melt and quench of 2 cells with the learned potential PET-MAD, 64 runs (166 atoms): 2,075 to 5,449 s each on 4 vCPUs (AMD EPYC, Intel Xeon).", "r²SCAN relaxation, 128 runs (166 atoms): 101 to 726 s each on 16 vCPUs (AMD EPYC, Intel Xeon).", "HSE06 single point, 4 runs (166 atoms): 355 to 490 s each on 16 vCPUs (AMD EPYC)."]}